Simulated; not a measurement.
{"formula": "LiCdPaS4", "space_group": "Imma", "property": "Bader charges", "method": {"name": "r²SCAN, with Bader's analysis of the density", "program": "our DFT code", "known_error": "In our tests on over 100 crystals, our DFT code's and VASP's mean charges of an element differed by 0.01 e in the median, and by about 0.3 e at most, in perchlorates, where our DFT code's match a calculation with all the electrons."}, "notes": ["A Bader charge is not an oxidation state: in a salt it's usually smaller, and in an alloy it also counts how the atoms share the space.", "Our own script averages the atoms' charges, and gives any maximum of the density on a bond between two like atoms of a non-metal or metalloid to those atoms.", "The values leave out spin–orbit coupling.", "The remaining notes are on the crystal's structure and ground state.", "Few compounds of Pa have been made, so a missing competing phase is likelier than usual.", "The gap in r²SCAN is typically 20 to 30% too narrow, by our tests.", "With spin–orbit coupling a gap in r²SCAN is usually too narrow, so it needn't be nearer the real one than the gap without."], "structure": {"cell": {"a": 7.678, "b": 8.134, "c": 10.714}, "sites": [["Li", "4e", 0, 0.25, 0.6498], ["Cd", "4c", 0.25, 0.25, 0.25], ["Pa", "4a", 0, 0, 0], ["S", "8h", 0, 0.0217, 0.243], ["S", "8i", 0.2278, 0.25, 0.9866]], "relaxed_in": "r²SCAN", "starting_structure": "a calculated one from the Alexandria database"}, "values": {"mean_charges_e": {"Li": 0.9, "Cd": 1.02, "Pa": 2.38, "S": -1.07}, "mean_basin_volumes_Å3": {"Li": 4.1, "Cd": 16.8, "Pa": 18.7, "S": 31.8}}, "ground_state": {"method": "r²SCAN", "program": "our DFT code", "energy_above_hull_meV_per_atom": 31, "magnetic_order": "none"}, "run_times": {"this_property": ["Our DFT code, r²SCAN single point with Bader charges (14 atoms, 5×5×5 k-mesh): 58 s on 4 vCPUs (Intel Xeon)."]}}